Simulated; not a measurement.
{"formula": "YCu3Te3", "space_group": "Pnnm", "property": "electric field gradients and quadrupole couplings", "method": {"name": "r²SCAN", "program": "dft", "known_error": "In our tests on 74 crystals, 83 quadrupole couplings of various elements lay typically 10% from the measured ones, and within 25% four times in five, though small ones can be far off."}, "notes": ["The gradients are for atoms at rest. Vzz is the tensor's principal value of largest size. A coupling is the size of eQVzz/h, for the isotope's tabulated quadrupole moment Q (Stone, IAEA, INDC(NDS)-0833, 2021). A site's number counts its element's sites in the structure's order.", "Spin–orbit coupling is left out, which can move the gradients at and beside Te. In our tests it moved some heavy elements' by next to nothing, and Bi's in Bi₂Se₃ by over half.", "The remaining notes are on the crystal's structure and ground state.", "The ground state's band edges weren't searched for again with spin–orbit coupling, so its gap with that may be too wide. The ground state's two gaps alone don't show whether spin–orbit coupling has inverted the bands.", "r²SCAN puts Cu's and Ag's filled d levels too high, so such a compound's gap is typically 0.6 to 1.1 eV too narrow, and can close.", "With spin–orbit coupling a gap in r²SCAN is usually too narrow, unless the bands are inverted, so it needn't be nearer the real one than the gap without."], "caution": "The crystal's structure or ground state is in some doubt; see the notes after the results.", "values": {"sites": {"Y": {"Vzz_1e21_V_per_m2": -6.04, "asymmetry": 0.06}, "Cu1": {"Vzz_1e21_V_per_m2": -1.04, "asymmetry": 0.35, "Vzz_axis": "towards a neighbouring Cu", "isotope": "63Cu", "quadrupole_coupling_size_MHz": 5.55, "highest_NQR_line_MHz": 2.83}, "Cu2": {"Vzz_1e21_V_per_m2": 1.66, "asymmetry": 0.74, "Vzz_axis": "at 19° to its shortest bond (to Te)", "isotope": "63Cu", "quadrupole_coupling_size_MHz": 8.84, "highest_NQR_line_MHz": 4.8}, "Te1": {"Vzz_1e21_V_per_m2": 16.0, "asymmetry": 0.74}, "Te2": {"Vzz_1e21_V_per_m2": 17.0, "asymmetry": 0.72}}}, "structure": {"cell": {"a": 6.942, "b": 7.633, "c": 12.733}, "sites": [["Y", "4e", 0, 0, 0.1623], ["Cu", "4g", 0.3749, 0.1274, 0], ["Cu", "8h", 0.1224, 0.63, 0.1746], ["Te", "4g", 0.2503, 0.8013, 0], ["Te", "8h", 0.2378, 0.8167, 0.3372]], "relaxed_in": "r²SCAN", "starting_structure": "a guess, made by putting other elements into another crystal's structure, and relaxing or resizing it with learned potentials"}, "ground_state": {"method": "r²SCAN", "program": "dft", "energy_above_hull_meV_per_atom": 15, "magnetic_order": "none"}, "notes_on_the_results": {"notes": ["By Löwdin's projections, Cu1's d orbitals hold 9.84 electrons, and dxy + dx²−y² − (dxz + dyz)/2 − dz² is 0.00, with z along the axis of Vzz; Cu2's d orbitals hold 9.83 electrons, and dxy + dx²−y² − (dxz + dyz)/2 − dz² is +0.06, with z along the axis of Vzz. These counts move charge from anions to cations, so they compare only between sites with like neighbours, and to about 0.03 electron. A positive imbalance makes Vzz more positive, but uneven p orbitals, which aren't counted, often outweigh it.", "The remaining notes are on the crystal's structure and ground state.", "Learned potentials relaxed some other structures of this formula and put them higher, and DFT didn't calculate them, so one may still be lower."]}, "run_times": {"this_property": ["r²SCAN single point with electric field gradients (28 atoms, 72 k-points): 15 s on 16 vCPUs (AMD EPYC).", "r²SCAN single point (28 atoms, 72 k-points): 37 s on 16 vCPUs (AMD EPYC).", "Together these used 14 vCPU-minutes."]}}